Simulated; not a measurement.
{"formula": "Sb2Te2Se", "space_group": "R-3m", "property": "orbital make-up of the electronic states", "method": {"name": "r²SCAN+rVV10, with Löwdin's projections of the states", "program": "our DFT code", "known_error": "In our tests on 61 crystals, our DFT code and VASP agreed within 0.05 eV on a centre and 1 point on a share nine times in ten, but another choice of orbitals often changes a share by 10 to 60% of itself, and typically moves a centre by 0.1 eV, or by 0.3 for an early metal's d and 0.7 for a metal's p."}, "notes": ["Our DFT code projects the states on free atoms' orbitals, made orthogonal by Löwdin's method, and our own script averages over energy, so counts and shares are approximate.", "A shell's centre is the mean energy of the middle 80% of its filled states, over all its element's atoms, and its marks are the means around their 10% and 90% points. Its count includes its share of the bonds, so a formally empty shell has one too.", "Energies are from the valence-band top, and states are counted down to −17 eV. A shell may have gaps between its marks, so its centre is a mean and needn't be a level. Weight in a distant band can pull a mark far out, and the centre too.", "The shares of the highest filled and the lowest empty state are means over any states that are degenerate with them. Those within 0.3 eV can differ, since a flatter band nearby can outweigh that state.", "The rest of the states lies in shells that aren't named, such as most elements' outer s, or in no orbital, as between the atoms.", "These states are calculated without spin–orbit coupling, which would split Sb 5p, Se 4p and Te 5p, and could mix or swap the make-up of the band edges.", "The remaining notes are on the crystal's structure and ground state.", "The ground state's two gaps alone don't show whether spin–orbit coupling has inverted the bands.", "Without spin–orbit coupling, a narrow gap in r²SCAN+rVV10 of a compound of Sb, Te, Hg or Tl can be too wide as well as too narrow.", "With spin–orbit coupling a gap in r²SCAN+rVV10 is usually too narrow, unless the bands are inverted, so it needn't be nearer the real one than the gap without."], "caution": "The crystal's structure or ground state is in some doubt; see the notes after the results.", "structure": {"cell": {"a": 4.199, "c": 30.501}, "sites": [["Sb", "6c", 0, 0, 0.3919], ["Te", "6c", 0, 0, 0.218], ["Se", "3a", 0, 0, 0]], "relaxed_in": "r²SCAN+rVV10", "starting_structure": "a measured one from the Crystallography Open Database"}, "values": {"filled_shells": {"Sb 5s": {"electrons_per_atom": 1.9, "centre_eV": -9.04, "lower_mark_eV": -12.7, "upper_mark_eV": -1.9}, "Sb 5p": {"electrons_per_atom": 2.7, "centre_eV": null, "lower_mark_eV": null, "upper_mark_eV": -2.1}, "Te 5s": {"electrons_per_atom": 1.9, "centre_eV": -11.4, "lower_mark_eV": -12.7, "upper_mark_eV": -7.3}, "Te 5p": {"electrons_per_atom": 4.2, "centre_eV": -2.9, "lower_mark_eV": -6.0, "upper_mark_eV": -1.0}, "Se 4p": {"electrons_per_atom": 4.5, "centre_eV": -3.24, "lower_mark_eV": -6.7, "upper_mark_eV": -1.0}}, "shares_within_0.3_eV_of_the_valence_band_top_percent": {"Te 5p": 51, "Sb 5s": 17, "Se 4p": 15, "Sb 5p": 12, "Te 5s": 2, "the rest": 4}, "shares_within_0.3_eV_of_the_conduction_band_bottom_percent": {"Sb 5p": 52, "Te 5p": 24, "Te 5s": 9, "Sb 5s": 5, "Se 4p": 2, "the rest": 8}, "shares_of_the_highest_filled_state_percent": {"Te 5p": 60, "Sb 5s": 21, "Se 4p": 14, "Sb 5p": 1, "the rest": 4}, "shares_of_the_lowest_empty_state_percent": {"Sb 5p": 61, "Te 5s": 12, "Te 5p": 12, "Sb 5s": 4, "the rest": 10}}, "ground_state": {"method": "r²SCAN+rVV10", "program": "our DFT code", "energy_above_hull_meV_per_atom": 0, "magnetic_order": "none"}, "notes_on_the_results": {"notes": ["Part of Sb 5p lies far down, among the s bands, which pull its lower mark down to −10.1 eV, and can pull its centre too, which comes out at −4.27 eV, so neither is given as a value.", "The remaining notes are on the crystal's structure and ground state.", "Learned potentials relaxed some other structures of this formula and put them higher, and DFT didn't calculate them, so one may still be lower."]}, "run_times": {"this_property": ["Our DFT code, r²SCAN+rVV10 single point with density of states (5 atoms, 8×8×8 k-mesh, 15×15×15 k-mesh for the density of states): 16 s on 16 vCPUs (AMD EPYC)."]}}